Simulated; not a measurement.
{"formula": "AuIn5Te8", "space_group": "P-42m", "property": "spin–orbit splittings at the band edges", "method": {"name": "r²SCAN with spin–orbit coupling", "program": "dft", "known_error": "In our tests on 11 semiconductors with no atom heavier than tellurium, r²SCAN's split-off energies were typically 5% under the measured ones (in Carrier and Wei, arXiv:cond-mat/0403409), while its gaps are usually too narrow, and its spin splittings have had only one test against measurement (Sakano et al., arXiv:1205.3005)."}, "notes": ["The bands, and so the gap, were made self-consistent with spin–orbit coupling, with no atom moved.", "The remaining notes are on the crystal's structure and ground state.", "Without spin–orbit coupling, a narrow gap in r²SCAN+rVV10 of a compound of Sb, Te, Hg or Tl can be too wide as well as too narrow.", "With spin–orbit coupling a gap in r²SCAN+rVV10 is usually too narrow, so it needn't be nearer the real one than the gap without."], "structure": {"cell": {"a": 6.218, "c": 12.54}, "sites": [["Au", "1a", 0, 0, 0], ["In", "1b", 0.5, 0.5, 0.5], ["In", "4m", 0, 0.5, 0.2425], ["Te", "4n", 0.2228, 0.2228, 0.387], ["Te", "4n", 0.271, 0.271, 0.8918]], "relaxed_in": "r²SCAN+rVV10", "starting_structure": "a guess, made by putting other elements into another crystal's structure, and relaxing or resizing it with learned potentials"}, "values": {"r²SCAN_gap_without_the_coupling_eV": 0.62, "r²SCAN_gap_with_the_coupling_eV": 0.44, "valence_top_at": "Γ", "conduction_bottom_at": "Γ", "valence_split_off_energy_eV": 0.45, "valence_spin_splitting_meV": 0, "valence_spin_splitting_coefficient_α_eV_Å": 0.14, "conduction_spin_splitting_meV": 0, "conduction_spin_splitting_coefficient_α_eV_Å": 0.37}, "measured": ["Measured on AuIn5Te8 (alloy, P-42c): band gap 0.77 eV (UV-vis absorption)."], "ground_state": {"method": "r²SCAN+rVV10", "program": "dft", "energy_above_hull_meV_per_atom": 4, "magnetic_order": "none"}, "notes_on_the_results": {"notes": ["Without the coupling, the valence edge at Γ has three levels within 254 meV. With it, the second pair of levels there lies 148 meV lower than the first, and the third 572 meV lower. That fits one threefold level which the crystal field has split, with a split-off energy of 445 meV, though the levels' orbitals weren't examined.", "Without the coupling, the conduction edge isn't a threefold level that lies clear of the other bands, so it gets no split-off energy.", "Spins at the valence edge: the band's two branches lie within 1 meV of each other. Near Γ they part by 2αk, with a linear coefficient α of 0.14 eV Å across [0 0 1] and next to nothing along it. The two branches carry next to no spin.", "Spins at the conduction edge: the band's two branches lie within 1 meV of each other. Near Γ they part by 2αk, with a linear coefficient α of 0.37 eV Å across [0 0 1] and next to nothing along it. The spins turn the opposite way to k as k goes round the point, in Dresselhaus's pattern. Their component along any one axis makes up at most 50% of their squared length, with each direction of k weighted by its splitting squared. Rashba's pattern makes up 0% of the spins' squared length, with the same weights."]}, "run_times": {"this_property": ["r²SCAN single point, 2 runs (14 atoms): 10 s (18 k-points) and 25 s (72 k-points) on 4 vCPUs (AMD EPYC).", "r²SCAN single point with band energies (14 atoms, 72 k-points, bands at 45 k-points): 16 s on 16 vCPUs (AMD EPYC).", "r²SCAN single point with band energies (14 atoms, 72 k-points, bands at 20 k-points): 30 s on 4 vCPUs (AMD EPYC).", "r²SCAN+SOC single point with band energies (14 atoms, 36 k-points, with a search for the band edges over many further k-points): 1.9 min on 16 vCPUs (AMD EPYC).", "Together these used 39 vCPU-minutes."]}}